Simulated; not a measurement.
{"formula": "CsCeCdSe3", "space_group": "Cmcm", "property": "relaxed structure and ground state", "method": {"name": "r²SCAN+rVV10", "program": "dft", "in_general": "The crystal is relaxed with density functional theory in a plane-wave PAW code, using r²SCAN+rVV10, with spin. That is r²SCAN, a meta-GGA functional, with the nonlocal rVV10 term for dispersion forces. DFT starts from a learned potential's guess (PET-MAD or PET-OMat) where that lies near the starting structure, and from the starting structure too where the guess goes far. A few collinear magnetic orders are tried wherever a moment survives, and the relaxation keeps the starting symmetry unless such an order lowers it. All this is at 0 K, for perfectly ordered crystals, without zero-point energy, spin–orbit coupling or a Hubbard U."}, "notes": ["r²SCAN leaves the 4f electron of trivalent Ce at the Fermi level, which can make an insulator a metal. A partly filled 4f shell has several states in r²SCAN, and a calculation can end in one that is up to 0.1 eV per atom above the lowest."], "values": {"volume_Å3_per_atom": 32.86, "density_g_per_cm3": 5.24, "formation_energy_eV_per_atom": -1.61, "cohesive_energy_eV_per_atom": 4.04, "band_gap_eV": 1.09, "least_direct_gap_eV": 1.09, "magnetic_order": "antiferromagnetic", "net_spin_moment_μB_per_formula_unit": 0.0, "largest_atomic_spin_moment_μB": 1.02}, "structure": {"cell": {"a": 4.396, "b": 15.705, "c": 11.422}, "sites": [["Cs", "4c", 0, 0.2573, 0.25], ["Ce", "4a", 0, 0, 0], ["Cd", "4c", 0, 0.5404, 0.25], ["Se", "4c", 0, 0.9396, 0.25], ["Se", "8f", 0, 0.3761, 0.5527]], "relaxed_in": "r²SCAN+rVV10", "starting_structure": "a measured one from the Crystallography Open Database", "before_relaxation": {"space_group": "Cmcm", "cell": {"a": 4.388, "b": 15.758, "c": 11.424}, "sites": [["Cs", "4c", 0, 0.2578, 0.25], ["Ce", "4a", 0, 0, 0], ["Cd", "4c", 0, 0.5401, 0.25], ["Se", "4c", 0, 0.9396, 0.25], ["Se", "8f", 0, 0.3764, 0.5535]]}}, "measured": ["Measured at 153 K: a = 4.388 Å, b = 15.758 Å and c = 11.424 Å (Mitchell et al., Inorganic Chemistry, 2003; COD 4313789). The relaxed volume is 0.2% smaller. In the measured cell, the relaxed fractional coordinates put every atom within 0.01 Å of its measured place."], "notes_on_the_results": {"notes": ["Relaxed CsCeCdSe₃: space group Cmcm, 12 atoms in the primitive cell, 32.86 Å³ per atom, 5.24 g/cm³", "Neighbours: Cs has 8 Se (2 at 3.61, 4 at 3.78 and 2 at 3.93 Å). Ce has 6 Se (4 at 3.00 and 2 at 3.01 Å) [CeSe₆ octahedron, angles 86 to 94°]. Cd has 4 Se (2 at 2.61 and 2 at 2.71 Å) [CdSe₄ tetrahedron, angles 107 to 120°]. Se1 has 2 Cd at 2.71 Å (108° apart), 2 Ce at 3.01 Å and 2 Cs at 3.61 Å. Se2 has 1 Cd at 2.61 Å, 2 Ce at 3.00 Å and 3 Cs (2 at 3.78 and 1 at 3.93 Å). The shortest Ce–Cd distance is 3.66 Å.", "Formation energy: −1.610 eV per atom, from bcc Cs (space group Im-3m), fcc Ce (space group Fm-3m), hcp Cd (space group P6_3/mmc) and trigonal Se (space group P3_121).", "Magnetism: antiferromagnetic, with no net moment. Spins are opposed in all of the Ce–Ce pairs at 4.40 Å and in all at 5.71 Å. The spins form alternating (112) layers, 3.4 Å apart. The pairs that Se bridges at over 140° are Ce–Se–Ce at 5.71 Å (143°), all opposed. The moments within atomic spheres, whose radii are about 0.4 of each atom's shortest bond and so grow with it, are Ce ±1.02 μB.", "This is the lowest state found from ten collinear starts. On the structure relaxed from parallel spins, rougher runs with fewer k-points give the states these energies in meV per Ce, by the share of Ce–Ce pairs that are opposed: this order (all at 4.40 Å, all at 5.71 Å and half at 8.15 Å), −1.3; all at 4.40 Å, half at 5.71 Å and half at 8.15 Å, −1.1; all at 4.40 Å, none at 5.71 Å and half at 8.15 Å, −0.8; none at 4.40 Å, all at 5.71 Å and all at 8.15 Å, −0.7; parallel, 0. With the full k-points, and relaxed only where that promised a gain, this state lies 1.1 meV per Ce below parallel spins. Relaxing this order promised next to no gain, so its structure is the one to which the parallel start relaxed. The list leaves out further states, from −0.7 up.", "Band gap (r²SCAN+rVV10): 1.09 eV, direct. That is in the zone of the magnetic cell, which is twice as large as the crystal's primitive cell and folds its bands."]}, "run_times": {"this_calculation": ["r²SCAN+rVV10 single point, 4 runs (12 atoms): from 87 s (48 k-points, light settings) to 2.2 min (24 k-points, spin-polarised) on 4 vCPUs (Intel Xeon), summing to 7.7 min.", "r²SCAN+rVV10 single point, 12 runs (spin-polarised): from 20 s (24 atoms, 24 k-points, light settings) to 1.8 min (12 atoms, 120 k-points) on 16 vCPUs, summing to 11 min.", "r²SCAN+rVV10 relaxation (12 atoms, 81 k-points, spin-polarised, 6 steps): 1.9 min on 16 vCPUs (AMD EPYC).", "r²SCAN+rVV10 single point with band energies, 2 runs (24 atoms, 72 k-points, spin-polarised): 2.8 min (bands at 62 k-points) and 3.0 min (bands at 21 k-points) on 16 vCPUs (AMD EPYC).", "Together these used 5.5 vCPU-hours."]}}